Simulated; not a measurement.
{"formula": "TaVNi", "space_group": "Imma", "property": "optical response and colour of a metal", "method": {"name": "r²SCAN", "program": "dft", "known_error": "In our tests on 21 metals, its reflectance near 633 nm missed the measured one by 4 percentage points in the median, but by 19 to 28 in copper, TiN and AuAl₂, and in an earlier test by 38 in VN."}, "notes": ["The spectrum is that of independent particles, without local fields or spin–orbit coupling. The free electrons' damping isn't calculated, but taken as 0.1 eV. The transitions between bands are smeared by 0.1 eV, and their lifetimes, which would smooth peaks and dips, are left out.", "A reflectance is a flat surface's at normal incidence, and the colour is that of its mirror reflection in daylight. They and ε are means over polarisations. The film is free-standing and has that mean ε, and the sunlight is AM1.5G. The sphere is far smaller than the wavelength, and a value for a range is a mean over photon energy.", "These are the figures of the magnetic order that is given, and can change much with that order. The plasma energy and colour can be far off if the moments are false.", "The lowest plasmon is taken as the first energy at which ε₁ rises through zero with an ε₂ under 2, or under 5 if that zero is sharp. The strongest peak of energy loss can lie far higher. Over 8 eV ε₁ often grazes zero, so the plasmon can be many eV wide, and another zero could have counted. Its energy hasn't been tested against measurement."], "caution": "The crystal's structure or ground state is in some doubt; see the notes after the results.", "structure": {"cell": {"a": 4.777, "b": 4.956, "c": 6.988}, "sites": [["Ta", "4e", 0, 0.25, 0.6225], ["V", "4c", 0.25, 0.25, 0.25], ["Ni", "4a", 0, 0, 0]], "relaxed_in": "r²SCAN", "starting_structure": "a calculated one from the Alexandria database"}, "values": {"unscreened_plasma_energy_of_free_electrons_eV": 3.33, "least_unscreened_plasma_energy_over_polarisations_eV": 2.87, "polarisation_of_plasmon_and_onset": "along a", "lowest_plasmon_eV": 20.26, "interband_onset_eV": null, "reflectance_percent": {"450 nm": 55, "550 nm": 58, "633 nm": 59, "650 nm": 59}, "permittivity_at_633_nm": {"ε1": -0.55, "ε2": 27}, "interband_ε2": {"0.5 eV": 101, "0.75 eV": 64, "1 eV": 48, "1.25 eV": 44, "1.5 eV": 36, "2 eV": 26, "3 eV": 21, "5 eV": 11}, "plasmonic_quality_−ε1/ε2_at_633_nm": 0.02, "colour_CIELAB": {"L*": 81, "a*": 0, "b*": 3, "C*": 3}, "sunlight_absorbed_by_an_opaque_piece_percent": 37, "daylight_through_a_10_nm_film_percent": 17, "width_of_hyperbolic_range_eV": 0.0, "absorption_of_a_small_sphere_in_water_um2_per_um3": {"400 to 700 nm": 11, "700 to 1350 nm": 3.8}, "mean_interband_ε2_from_800_to_2500_nm": 55}, "ground_state": {"method": "r²SCAN", "program": "dft", "energy_above_hull_meV_per_atom": 50, "magnetic_order": "ferromagnetic"}, "notes_on_the_results": {"notes": ["The free electrons' plasma energy is 3.33 eV (3.6 along a, 3.5 along b and 2.9 along c). The plasmon is given for light polarised along a, where the crystal conducts best. That polarisation's ε₁ first rises through zero at 0.92 eV, but with an ε₂ of 52 that is too damped to count as a plasmon. The lowest zero that is sharp, or has little loss, is the plasmon at 20.26 eV.", "For light polarised along a, the ε₂ of the transitions between bands is already over 1 at 0.3 eV, the lowest energy that is looked at, so no onset is given. A clear window, in which it stays under 1 just above the plasmon, is looked for only where the plasmon lies under 5 eV.", "At 633 nm, by axis, ε is −2.1 + 28i along a, −3.4 + 24i along b and 3.8 + 28i along c. Depending on the polarisation, it reflects 60% along a, 59% along b and 57% along c, a contrast of 3 points.", "The absorption of a small sphere of it in water has no strong, clear peak between 0.5 and 5 eV, but rises to 46 μm² per μm³ by 5 eV. The sphere's plasmon needs ε₁ near −3.5 and a small ε₂.", "From 1.26 eV to 2.26 eV, ε₁ is negative for one polarisation and positive for another, and that is the widest of several such stretches. But to count as hyperbolic it has to be larger in size than ε₂ in both, and no such range is 0.05 eV wide. Within that stretch it comes nearest at 1.92 eV, where ε is −2.2 + 28i along a, −4.1 + 25i along b and 4.0 + 28i along c.", "The remaining notes are on the crystal's structure and ground state.", "Another structure of this formula, one from the Materials Project in space group Amm2, lies 38 meV per atom below the crystal.", "DFT often gives a metal weak moments that the real one lacks, so this one's may not be real."]}, "run_times": {"this_property": ["r²SCAN single point with independent-particle optics (6 atoms, 1,152 k-points, 576-point k-mesh for the optics, 103 bands, k·p interpolation between the k-points, spin-polarised): 4.3 min on 4 vCPUs (Intel Xeon)."]}}